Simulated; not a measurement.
{"material": "amorphous Ga₄₃In₂₆Zn₁₈Sn₁₃ oxide", "family": "amorphous oxide semiconductors", "design": {"base": "Ga", "second": "In", "second_percent": 26, "third": "Sn", "third_percent": 13, "fourth": "Zn", "fourth_percent": 18}, "nominal_atomic_percent": {"Ga": 17.37, "In": 10.51, "O": 59.6, "Sn": 5.25, "Zn": 7.27}, "method": "One cell of this glass, which learned potentials quenched from the melt and DFT then relaxed. One cell's values scatter about the glass's. Springs kept the hot anions from pairing. So fast a quench leaves more disorder than a real glass has, and the composition may really crystallise or unmix. VASP then calculated the cells in r²SCAN+rVV10 at one k-point, without spin. A cell counts as relaxed if no force is over 0.15 eV/Å. A learned potential proposes how the ions follow a strain or a field, and directions in which it slides are pinned. That can leave one cell's modulus a fifth too high. The moduli are Voigt's averages, an upper bound. Neighbours are counted within 1.32 times the cation's usual distance to its three nearest anions, and their means are over the cations. The mean bond length averages each kind of bond's median. The formation energy is from the elements' crystals and molecules, whose runs had their own cutoff and k-meshes, with no correction. The electrons' responses are plain r²SCAN's. ε∞ is from our DFT code, by perturbation theory on a 3×3×3 mesh, with the cells as VASP had relaxed them. The ions' part of κ is VASP's, with Born charges from a finite field at one k-point. The spectrum is VASP's, of independent electrons on a 3×3×3 mesh, with the empty bands raised by HSE06's shift. Tauc's line is fitted where α is 30,000 to 200,000 per cm, and no gap is given where it ends well below the cells' lowest transitions. The index is at 633 nm, from our DFT code's ε∞, with that spectrum's dispersion.", "check_against_measurements": {"summary": "Against measurements on dense films and bulk glasses of oxides and oxynitrides, this method's mean error, and its root-mean-square error in a change, were: density 1% low and 5% (45 cases); Young's modulus 18% low and 21% (29 cases); index 1% high and 3% (34 cases); dielectric constant κ 3% low and 37% (76 cases); Tauc gap 13% low and 23% (31 cases, and 1 with no value). Over amorphous materials of all sorts, they were 1% high and 2% for 50 bond lengths, and 1% high and 13% for 53 coordination numbers. No formation energy or thermal conductivity was compared. Those cases had ε∞ from VASP's finite field at one k-point, so the index and κ with our DFT code's ε∞ haven't been compared with measurements.", "properties": {"density": {"bar": "met", "least_change_taken_as_resolved": "12%"}, "Young's modulus": {"bar": "missed, with an error in a change of 21% (23% among films), against a bar of 11% and 64% for predicting no change", "least_change_taken_as_resolved": "26%"}, "refractive index": {"bar": "missed, with an error in a change of 4.1% among films, against a bar of 3.5% and 19% for predicting no change", "least_change_taken_as_resolved": "7%"}, "dielectric constant κ": {"bar": "missed, with an error in a change of 37% (45% among films), against a bar of 15% and 90% for predicting no change", "least_change_taken_as_resolved": "57%"}, "mean bond length": {"bar": "missed, with an error in a change of 2.7% among films, against a bar of 2% and 22% for predicting no change", "least_change_taken_as_resolved": "4%"}, "mean coordination number": {"bar": "missed, with an error in a change of 13% (15% among films), against a bar of 10% and 69% for predicting no change", "least_change_taken_as_resolved": "17%"}}}, "atoms_in_the_cell": {"Ga": 17, "In": 11, "O": 61, "Sn": 6, "Zn": 7}, "density_g_per_cm3": 5.865, "youngs_modulus_gpa": 103.759, "mean_coordination": 4.805, "mean_bond_length_angstrom": 1.999, "formation_energy_ev_per_atom": -1.837, "static_dielectric_constant": 19.634, "refractive_index": 2.032, "bulk_modulus_gpa": 87.888, "shear_modulus_gpa": 39.808, "electronic_dielectric_constant": 3.953, "hse06_gap_between_levels_at_gamma_ev": 2.748, "failures": [], "structure_from_the_learned_potential": {"cubic_cell_side_angstrom": 10.933, "positions_angstrom": {"Ga": [[0.239, 2.488, 6.261], [8.547, 9.745, 3.249], [5.611, 7.903, 0.166], [2.614, 5.856, 3.295], [2.626, 3.94, 5.637], [7.749, 2.422, 9.54], [9.795, 4.317, 0.206], [10.903, 10.355, 5.241], [7.946, 9.304, 9.182], [1.485, 3.485, 9.639], [5.581, 0.163, 10.067], [10.402, 6.416, 2.965], [5.893, 9.334, 4.833], [3.612, 8.335, 2.73], [10.231, 10.857, 10.165], [8.52, 3.846, 3.012], [5.209, 3.688, 7.387]], "In": [[8.082, 1.179, 1.352], [0.283, 5.339, 7.903], [0.75, 8.837, 8.192], [6.083, 4.753, 10.623], [6.777, 1.641, 4.341], [8.951, 7.562, 6.022], [3.163, 0.817, 4.123], [3.169, 9.063, 6.014], [3.263, 6.832, 9.149], [6.14, 6.956, 7.476], [0.941, 3.118, 2.633]], "O": [[9.303, 9.472, 4.91], [6.976, 7.883, 4.541], [1.956, 5.279, 9.287], [8.663, 5.661, 2.964], [7.539, 10.914, 8.419], [4.823, 1.981, 3.754], [5.355, 6.46, 9.428], [7.155, 2.792, 2.408], [1.212, 2.356, 7.837], [9.277, 9.225, 10.436], [9.746, 10.797, 2.235], [1.628, 3.355, 0.591], [3.666, 2.904, 6.808], [1.454, 2.681, 4.818], [0.145, 8.04, 2.072], [4.017, 0.329, 0.201], [3.033, 0.252, 6.137], [10.344, 6.022, 0.772], [6.335, 3.326, 5.918], [9.227, 1.4, 10.529], [6.134, 3.542, 8.912], [1.721, 5.325, 6.33], [3.562, 4.53, 4.138], [8.33, 8.256, 2.194], [2.802, 7.454, 4.285], [6.016, 5.26, 3.322], [2.434, 1.659, 2.331], [3.974, 8.381, 10.409], [6.417, 9.4, 10.304], [2.938, 6.701, 1.707], [3.067, 2.455, 9.568], [8.438, 2.464, 7.829], [10.62, 4.001, 9.522], [0.99, 9.099, 6.066], [10.245, 4.075, 6.496], [10.368, 10.462, 8.389], [6.79, 6.498, 0.673], [7.777, 8.174, 7.759], [7.224, 0.042, 2.916], [0.84, 10.801, 0.279], [6.627, 10.876, 5.514], [10.408, 6.879, 4.726], [4.843, 0.601, 8.42], [4.839, 5.468, 6.818], [2.263, 10.433, 8.77], [2.539, 7.752, 7.497], [1.173, 10.743, 3.892], [8.596, 2.934, 4.622], [2.562, 9.52, 1.757], [10.227, 0.969, 5.933], [7.76, 5.787, 6.487], [5.351, 8.131, 2.08], [0.907, 5.176, 3.083], [5.222, 8.757, 6.584], [4.196, 9.688, 4.104], [6.614, 1.486, 10.748], [1.394, 8.14, 10.144], [10.473, 7.208, 7.56], [4.653, 3.722, 0.888], [8.052, 3.947, 10.665], [9.912, 3.278, 1.858]], "Sn": [[6.95, 6.902, 2.709], [2.601, 9.797, 10.642], [3.353, 2.232, 0.617], [0.637, 10.001, 2.147], [8.258, 3.856, 6.398], [2.951, 1.225, 7.907]], "Zn": [[9.043, 0.62, 7.408], [5.371, 5.155, 5.041], [1.165, 7.052, 5.624], [5.201, 3.562, 2.723], [1.284, 6.85, 0.687], [5.997, 10.595, 7.264], [9.472, 7.787, 0.689]]}}, "structure_relaxed_by_dft": {"cubic_cell_side_angstrom": 10.916, "positions_angstrom": {"Ga": [[0.228, 2.5, 6.257], [8.531, 9.72, 3.237], [5.595, 7.867, 0.152], [2.611, 5.849, 3.283], [2.627, 3.931, 5.634], [7.734, 2.4, 9.527], [9.784, 4.301, 0.211], [10.887, 10.342, 5.233], [7.947, 9.313, 9.176], [1.479, 3.474, 9.618], [5.573, 0.159, 10.058], [10.399, 6.418, 2.934], [5.908, 9.345, 4.812], [3.615, 8.328, 2.718], [10.237, 10.872, 10.123], [8.502, 3.841, 3.007], [5.2, 3.668, 7.392]], "In": [[8.08, 1.176, 1.357], [0.269, 5.342, 7.913], [0.748, 8.825, 8.178], [6.083, 4.724, 10.632], [6.759, 1.633, 4.333], [8.938, 7.569, 6.001], [3.146, 0.832, 4.134], [3.166, 9.031, 5.976], [3.327, 6.759, 9.048], [6.153, 6.955, 7.451], [0.932, 3.095, 2.631]], "O": [[9.278, 9.468, 4.915], [6.989, 7.883, 4.524], [1.927, 5.311, 9.351], [8.656, 5.653, 2.946], [7.503, 0.018, 8.43], [4.806, 1.983, 3.777], [5.388, 6.434, 9.412], [7.13, 2.784, 2.411], [1.204, 2.355, 7.837], [9.262, 9.259, 10.451], [9.733, 10.808, 2.252], [1.614, 3.345, 0.591], [3.657, 2.883, 6.799], [1.451, 2.671, 4.807], [0.171, 8.039, 2.071], [3.999, 0.311, 0.197], [3.018, 0.233, 6.134], [10.352, 6.009, 0.761], [6.315, 3.341, 5.903], [9.221, 1.425, 10.507], [6.105, 3.506, 8.93], [1.729, 5.31, 6.368], [3.571, 4.527, 4.139], [8.344, 8.231, 2.174], [2.806, 7.446, 4.284], [6.009, 5.269, 3.337], [2.432, 1.641, 2.327], [3.947, 8.329, 10.357], [6.398, 9.371, 10.28], [2.95, 6.684, 1.69], [3.074, 2.455, 9.552], [8.413, 2.472, 7.802], [10.592, 3.996, 9.494], [0.989, 9.077, 6.05], [10.221, 4.093, 6.487], [10.315, 10.435, 8.344], [6.781, 6.467, 0.679], [7.783, 8.178, 7.749], [7.187, 0.024, 2.912], [0.852, 10.823, 0.279], [6.647, 10.876, 5.536], [10.385, 6.869, 4.706], [4.821, 0.595, 8.411], [4.814, 5.467, 6.849], [2.223, 10.43, 8.764], [2.542, 7.749, 7.487], [1.18, 10.733, 3.885], [8.585, 2.923, 4.619], [2.563, 9.51, 1.75], [10.202, 0.981, 5.91], [7.738, 5.792, 6.464], [5.354, 8.116, 2.07], [0.907, 5.152, 3.077], [5.224, 8.735, 6.563], [4.202, 9.685, 4.087], [6.605, 1.472, 10.766], [1.326, 8.16, 10.143], [10.451, 7.201, 7.536], [4.63, 3.705, 0.9], [8.039, 3.938, 10.654], [9.894, 3.251, 1.856]], "Sn": [[6.953, 6.891, 2.698], [2.588, 9.758, 10.62], [3.341, 2.211, 0.616], [0.641, 10.0, 2.136], [8.24, 3.863, 6.378], [2.94, 1.214, 7.896]], "Zn": [[8.987, 0.621, 7.356], [5.36, 5.144, 5.059], [1.141, 7.023, 5.632], [5.17, 3.577, 2.746], [1.325, 6.76, 0.601], [5.967, 10.548, 7.268], [9.525, 7.798, 0.674]]}}, "run_times": ["r²SCAN response to a field in our DFT code, 4 runs (99 to 102 atoms): 28 to 32 s each on one H100."]}